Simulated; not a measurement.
{"formula": "Ba3CaFe2O9", "space_group": "P6_3/mmc", "property": "electric field gradients and quadrupole couplings", "method": {"name": "r²SCAN+U (U = 2.5 eV on Fe)", "program": "dft", "known_error": "In our tests on 74 crystals, none a known magnet or with a U, 83 quadrupole couplings lay typically 10% from the measured ones, but small ones can be far off, and in four salts with nearly degenerate d orbitals Fe's Mössbauer splittings were mostly 1.6 to 3 times too large."}, "notes": ["The gradients are for atoms at rest. Vzz is the tensor's principal value of largest size. A coupling is the size of eQVzz/h, for the isotope's tabulated quadrupole moment Q (Stone, IAEA, INDC(NDS)-0833, 2021). A site's number counts its element's sites in the structure's order.", "The gradients are those of the magnetic state, whose order, uneven filling of the orbitals or slight distortion can give a site a gradient or an asymmetry that the structure's symmetry forbids. Where it makes a site's atoms differ, the largest is given. An NQR line leaves out the hyperfine field of that order, which would split it.", "The remaining notes are on the crystal's structure and ground state.", "In our tests on oxides, the gap in r²SCAN with a U missed measured ones by 0.5 eV on average, and was about as often too wide as too narrow.", "r²SCAN+U can choose the wrong magnetic order, or give one to a crystal that really has none."], "structure": {"cell": {"a": 5.798, "c": 14.208}, "sites": [["Ba", "2b", 0, 0, 0.25], ["Ba", "4f", "1/3", "2/3", 0.092], ["Ca", "2a", 0, 0, 0], ["Fe", "4f", "1/3", "2/3", 0.6584], ["O", "6h", 0.5237, 0.0474, 0.25], ["O", "12k", 0.1821, 0.3642, 0.5918]], "relaxed_in": "r²SCAN+U (U = 2.5 eV on Fe)", "starting_structure": "a guess, made by putting other elements into another crystal's structure, and relaxing or resizing it with learned potentials"}, "values": {"sites": {"Ba1": {"Vzz_1e21_V_per_m2": 3.61, "asymmetry": 0.0, "isotope": "137Ba", "quadrupole_coupling_size_MHz": 20.6, "highest_NQR_line_MHz": 10.3}, "Ba2": {"Vzz_1e21_V_per_m2": 5.39, "asymmetry": 0.0, "isotope": "137Ba", "quadrupole_coupling_size_MHz": 30.8, "highest_NQR_line_MHz": 15.4}, "Ca": {"Vzz_1e21_V_per_m2": 0.39, "asymmetry": 0.0, "isotope": "43Ca", "quadrupole_coupling_size_MHz": 0.38, "highest_NQR_line_MHz": 0.081}, "Fe": {"Vzz_1e21_V_per_m2": -0.24, "asymmetry": 0.0}, "O1": {"Vzz_1e21_V_per_m2": -10.5, "asymmetry": 0.03, "Vzz_axis": "at right angles to c", "isotope": "17O", "quadrupole_coupling_size_MHz": 6.5, "highest_NQR_line_MHz": 1.95}, "O2": {"Vzz_1e21_V_per_m2": 9.45, "asymmetry": 0.08, "Vzz_axis": "towards a neighbouring Fe", "isotope": "17O", "quadrupole_coupling_size_MHz": 5.85, "highest_NQR_line_MHz": 1.75}}}, "ground_state": {"method": "r²SCAN+U", "program": "dft", "energy_above_hull_meV_per_atom": 0, "magnetic_order": "antiferromagnetic"}, "notes_on_the_results": {"notes": ["By Löwdin's projections, O1's p orbital along the axis of Vzz holds 1.79 electrons, and the two across it 1.56 each on average; O2's p orbital along the axis of Vzz holds 1.48 electrons, and the two across it 1.72 each on average. These counts move charge from anions to cations, so they compare only between sites with like neighbours, and to about 0.03 electron. In our tests such counts followed large changes of a gradient, but not always those of about 10%."]}, "run_times": {"this_property": ["r²SCAN+U single point with electric field gradients (30 atoms, 147 k-points, spin-polarised): 48 s on 16 vCPUs (AMD EPYC).", "r²SCAN+U single point (30 atoms, 147 k-points, spin-polarised): 48 s on 16 vCPUs (AMD EPYC).", "Together these used 26 vCPU-minutes."]}}